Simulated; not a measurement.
{"material": "amorphous Si₀.₆Al₀.₄O₁.₈ on 4H-SiC", "family": "amorphous insulators on GaN and silicon carbide", "design": {"channel": "4H-SiC", "host": "Si", "guest": "Al", "share": 0.4, "nitrogen": 0}, "what": "one periodic stack of amorphous Si₀.₆Al₀.₄O₁.₈ and 4H-SiC(0001), with two interfaces", "formula": "Al16C120H24O84Si144", "method": "Quenched from the melt with the learned potential PET-MAD, and partly relaxed in r²SCAN with the channel's inner planes held. The barriers use this stack's line-up, HSE06 edges for the channel, and dielectric-dependent PBE0 edges for the vibrating glass. The channel is two mirrored halves, whose backs are capped with hydrogen and face each other across a gap.", "check_against_measurements": {"summary": "Barriers for holes were compared with 18 photoemission values from three groups, mostly of simple oxides on GaN. A change of insulator within one group's values was 0.63 eV off, against 1.03 eV for predicting no change, but among the metal oxides alone it was hardly better than predicting no change. Barriers for electrons failed the same check (1.6 eV off, no better than no change), and oxynitrides, the interface's own dipole and the other properties are unchecked.", "properties": {"barrier for holes": {"bar": "missed, with an error in a change of 0.63 eV, where 0.5 was allowed and predicting no change gives 1.03", "least_change_taken_as_resolved": "0.65 eV"}}, "failed": {"barrier for electrons": "an error in a change of 1.63 eV, against a bar of 0.50 and 1.60 for predicting no change"}}, "known_limit": "Against 12 measured cases on GaN and SiC, ten of this method's conduction edges were within about 0.8 eV, as often high as low. MgO's was about 3 eV too low, and that of an oxide of Al and Ti 1.5 eV too high. So a change in the barrier for electrons between insulators was no better than predicting none.", "caveats": ["By our own rule, a cell is partly crystallised if its cations' strongest Bragg peak is over half a perfect crystal's. Glassy ones have 0.15 to 0.4 of it, and some lie between.", "The hybrid's gaps of these glasses can miss those of real films by about 2 eV either way. Silica's is 9.9 eV against a measured 8.9 (Afanas'ev and Stesmans, 2000), and MgO's barriers on GaN are 2.3 eV for holes and 0.1 for electrons, against a measured 1.2 and 2.8 (Supardan and colleagues, 2019)."], "against_photoemission": "This very pair wasn't compared. In the check's SiO₂ on 4H-SiC, the insulator's conduction edge over the channel's valence edge is 0.13 eV above one group's measured value, and the barrier for holes is 0.88 eV above one group's measured value. This design may miss by another amount.", "quench_ps": 13.8, "partly_crystallised": false, "strongest_bragg_peak_of_the_cations": 0.205, "barriers_ev": {"electrons": 3.38, "holes": 2.194}, "r2scan_gap_at_one_k_point_ev": 1.103, "largest_force_left_ev_angstrom": 0.061, "structure_from_learned_potential": {"lattice_angstrom": [[9.228, 5.328, 0.0], [-9.228, 5.328, 0.0], [0.0, 0.0, 46.354]], "sites_fractional": [["Si", 0.0052, 0.5024, 0.5915], ["Si", 0.1651, 0.8346, 0.589], ["Si", 0.0018, 0.0045, 0.5913], ["Si", 0.1668, 0.3308, 0.591], ["Si", 0.3319, 0.6726, 0.5902], ["Si", 0.3315, 0.1666, 0.5914], ["Si", 0.4964, 0.5017, 0.5922], ["Si", 0.6611, 0.8348, 0.5913], ["Si", 0.495, 0.9999, 0.5906], ["Si", 0.672, 0.3356, 0.5929], ["Si", 0.834, 0.6719, 0.5927], ["Si", 0.823, 0.162, 0.5929], ["C", 0.1656, 0.6681, 0.5762], ["C", 0.332, 0.0026, 0.5768], ["C", 0.1673, 0.1678, 0.5766], ["C", 0.3296, 0.5021, 0.5782], ["C", 0.4983, 0.8358, 0.5766], ["C", 0.5019, 0.335, 0.5797], ["C", 0.6652, 0.6682, 0.5788], ["C", 0.8317, 0.0005, 0.5789], ["C", 0.6626, 0.1666, 0.5778], ["C", 0.8361, 0.5042, 0.5792], ["C", 0.9986, 0.8365, 0.5779], ["C", 0.9962, 0.3291, 0.5793], ["Si", 0.1664, 0.6665, 0.5362], ["Si", 0.3334, 0.0009, 0.5365], ["Si", 0.1668, 0.1667, 0.5365], ["Si", 0.3324, 0.5003, 0.5371], ["Si", 0.4997, 0.8338, 0.5364], ["Si", 0.5006, 0.3335, 0.5377], ["Si", 0.6664, 0.6668, 0.5375], ["Si", 0.8331, 0.0004, 0.5374], ["Si", 0.6658, 0.1666, 0.5371], ["Si", 0.8337, 0.5009, 0.5376], ["Si", 0.9994, 0.8338, 0.5369], ["Si", 0.999, 0.3321, 0.5375], ["C", 0.1667, 0.5, 0.5234], ["C", 0.3333, 0.8333, 0.5234], ["C", 0.1667, 1.0, 0.5234], ["C", 0.3333, 0.3333, 0.5234], ["C", 0.5, 0.6667, 0.5234], ["C", 0.5, 0.1667, 0.5234], ["C", 0.6667, 0.5, 0.5234], ["C", 0.8333, 0.8333, 0.5234], ["C", 0.6667, 1.0, 0.5234], ["C", 0.8333, 0.3333, 0.5234], ["C", 0.0, 0.6667, 0.5234], ["C", 0.0, 0.1667, 0.5234], ["Si", 0.1667, 0.5, 0.4826], ["Si", 0.3333, 0.8333, 0.4826], ["Si", 0.1667, 1.0, 0.4826], ["Si", 0.3333, 0.3333, 0.4826], ["Si", 0.5, 0.6667, 0.4826], ["Si", 0.5, 0.1667, 0.4826], ["Si", 0.6667, 0.5, 0.4826], ["Si", 0.8333, 0.8333, 0.4826], ["Si", 0.6667, 1.0, 0.4826], ["Si", 0.8333, 0.3333, 0.4826], ["Si", 0.0, 0.6667, 0.4826], ["Si", 0.0, 0.1667, 0.4826], ["C", 0.1667, 0.6667, 0.469], ["C", 0.3333, 0.0, 0.469], ["C", 0.1667, 0.1667, 0.469], ["C", 0.3333, 0.5, 0.469], ["C", 0.5, 0.8333, 0.469], ["C", 0.5, 0.3333, 0.469], ["C", 0.6667, 0.6667, 0.469], ["C", 0.8333, 0.0, 0.469], ["C", 0.6667, 0.1667, 0.469], ["C", 0.8333, 0.5, 0.469], ["C", 0.0, 0.8333, 0.469], ["C", 0.0, 0.3333, 0.469], ["Si", 0.1667, 0.6667, 0.4282], ["Si", 0.3333, 0.0, 0.4282], ["Si", 0.1667, 0.1667, 0.4282], ["Si", 0.3333, 0.5, 0.4282], ["Si", 0.5, 0.8333, 0.4282], ["Si", 0.5, 0.3333, 0.4282], ["Si", 0.6667, 0.6667, 0.4282], ["Si", 0.8333, 0.0, 0.4282], ["Si", 0.6667, 0.1667, 0.4282], ["Si", 0.8333, 0.5, 0.4282], ["Si", 0.0, 0.8333, 0.4282], ["Si", 0.0, 0.3333, 0.4282], ["C", 1.0, 0.5, 0.4148], ["C", 0.1667, 0.8333, 0.4148], ["C", 0.0, 0.0, 0.4148], ["C", 0.1667, 0.3333, 0.4148], ["C", 0.3333, 0.6667, 0.4148], ["C", 0.3333, 0.1667, 0.4148], ["C", 0.5, 0.5, 0.4148], ["C", 0.6667, 0.8333, 0.4148], ["C", 0.5, 1.0, 0.4148], ["C", 0.6667, 0.3333, 0.4148], ["C", 0.8333, 0.6667, 0.4148], ["C", 0.8333, 0.1667, 0.4148], ["Si", 1.0, 0.5, 0.3739], ["Si", 0.1667, 0.8333, 0.3739], ["Si", 0.0, 0.0, 0.3739], ["Si", 0.1667, 0.3333, 0.3739], ["Si", 0.3333, 0.6667, 0.3739], ["Si", 0.3333, 0.1667, 0.3739], ["Si", 0.5, 0.5, 0.3739], ["Si", 0.6667, 0.8333, 0.3739], ["Si", 0.5, 1.0, 0.3739], ["Si", 0.6667, 0.3333, 0.3739], ["Si", 0.8333, 0.6667, 0.3739], ["Si", 0.8333, 0.1667, 0.3739], ["C", 0.1667, 0.6667, 0.3603], ["C", 0.3333, 0.0, 0.3603], ["C", 0.1667, 0.1667, 0.3603], ["C", 0.3333, 0.5, 0.3603], ["C", 0.5, 0.8333, 0.3603], ["C", 0.5, 0.3333, 0.3603], ["C", 0.6667, 0.6667, 0.3603], ["C", 0.8333, 0.0, 0.3603], ["C", 0.6667, 0.1667, 0.3603], ["C", 0.8333, 0.5, 0.3603], ["C", 0.0, 0.8333, 0.3603], ["C", 0.0, 0.3333, 0.3603], ["H", 0.1667, 0.6667, 0.3372], ["H", 0.3333, 0.0, 0.3372], ["H", 0.1667, 0.1667, 0.3372], ["H", 0.3333, 0.5, 0.3372], ["H", 0.5, 0.8333, 0.3372], ["H", 0.5, 0.3333, 0.3372], ["H", 0.6667, 0.6667, 0.3372], ["H", 0.8333, 0.0, 0.3372], ["H", 0.6667, 0.1667, 0.3372], ["H", 0.8333, 0.5, 0.3372], ["H", 0.0, 0.8333, 0.3372], ["H", 0.0, 0.3333, 0.3372], ["Si", 0.0033, 0.5053, 0.0012], ["Si", 0.178, 0.843, 0.9995], ["Si", 0.0046, 0.0053, 0.0066], ["Si", 0.1706, 0.3423, 0.0019], ["Si", 0.3365, 0.67, 0.0018], ["Si", 0.3409, 0.1698, 0.0003], ["Si", 0.4986, 0.5054, 0.9993], ["Si", 0.6678, 0.8431, 0.9976], ["Si", 0.5036, 0.004, 0.001], ["Si", 0.6749, 0.34, 0.999], ["Si", 0.8366, 0.677, 0.9985], ["Si", 0.8391, 0.1767, 0.9999], ["C", 0.1695, 0.673, 0.0133], ["C", 0.3387, 0.0053, 0.0151], ["C", 0.1722, 0.1724, 0.0129], ["C", 0.3364, 0.5043, 0.0158], ["C", 0.5034, 0.8381, 0.0138], ["C", 0.5057, 0.3399, 0.0119], ["C", 0.6681, 0.6741, 0.0116], ["C", 0.8372, 0.0063, 0.0124], ["C", 0.6707, 0.1712, 0.0135], ["C", 0.8364, 0.509, 0.0132], ["C", 0.0067, 0.8387, 0.0129], ["C", 0.0028, 0.3379, 0.0149], ["Si", 0.1672, 0.6679, 0.0543], ["Si", 0.3345, 0.0006, 0.0549], ["Si", 0.168, 0.1677, 0.055], ["Si", 0.3341, 0.501, 0.0553], ["Si", 0.5006, 0.8338, 0.0544], ["Si", 0.5016, 0.3347, 0.0537], ["Si", 0.6662, 0.6676, 0.0534], ["Si", 0.8332, 0.0009, 0.0546], ["Si", 0.6672, 0.1678, 0.0543], ["Si", 0.8332, 0.5016, 0.0541], ["Si", 0.0011, 0.8334, 0.0547], ["Si", 0.0001, 0.3343, 0.0549], ["C", 0.1667, 0.5, 0.0678], ["C", 0.3333, 0.8333, 0.0678], ["C", 0.1667, 1.0, 0.0678], ["C", 0.3333, 0.3333, 0.0678], ["C", 0.5, 0.6667, 0.0678], ["C", 0.5, 0.1667, 0.0678], ["C", 0.6667, 0.5, 0.0678], ["C", 0.8333, 0.8333, 0.0678], ["C", 0.6667, 1.0, 0.0678], ["C", 0.8333, 0.3333, 0.0678], ["C", 0.0, 0.6667, 0.0678], ["C", 0.0, 0.1667, 0.0678], ["Si", 0.1667, 0.5, 0.1086], ["Si", 0.3333, 0.8333, 0.1086], ["Si", 0.1667, 1.0, 0.1086], ["Si", 0.3333, 0.3333, 0.1086], ["Si", 0.5, 0.6667, 0.1086], ["Si", 0.5, 0.1667, 0.1086], ["Si", 0.6667, 0.5, 0.1086], ["Si", 0.8333, 0.8333, 0.1086], ["Si", 0.6667, 1.0, 0.1086], ["Si", 0.8333, 0.3333, 0.1086], ["Si", 0.0, 0.6667, 0.1086], ["Si", 0.0, 0.1667, 0.1086], ["C", 0.1667, 0.6667, 0.1222], ["C", 0.3333, 0.0, 0.1222], ["C", 0.1667, 0.1667, 0.1222], ["C", 0.3333, 0.5, 0.1222], ["C", 0.5, 0.8333, 0.1222], ["C", 0.5, 0.3333, 0.1222], ["C", 0.6667, 0.6667, 0.1222], ["C", 0.8333, 0.0, 0.1222], ["C", 0.6667, 0.1667, 0.1222], ["C", 0.8333, 0.5, 0.1222], ["C", 0.0, 0.8333, 0.1222], ["C", 0.0, 0.3333, 0.1222], ["Si", 0.1667, 0.6667, 0.163], ["Si", 0.3333, 0.0, 0.163], ["Si", 0.1667, 0.1667, 0.163], ["Si", 0.3333, 0.5, 0.163], ["Si", 0.5, 0.8333, 0.163], ["Si", 0.5, 0.3333, 0.163], ["Si", 0.6667, 0.6667, 0.163], ["Si", 0.8333, 0.0, 0.163], ["Si", 0.6667, 0.1667, 0.163], ["Si", 0.8333, 0.5, 0.163], ["Si", 0.0, 0.8333, 0.163], ["Si", 0.0, 0.3333, 0.163], ["C", 1.0, 0.5, 0.1764], ["C", 0.1667, 0.8333, 0.1764], ["C", 0.0, 0.0, 0.1764], ["C", 0.1667, 0.3333, 0.1764], ["C", 0.3333, 0.6667, 0.1764], ["C", 0.3333, 0.1667, 0.1764], ["C", 0.5, 0.5, 0.1764], ["C", 0.6667, 0.8333, 0.1764], ["C", 0.5, 1.0, 0.1764], ["C", 0.6667, 0.3333, 0.1764], ["C", 0.8333, 0.6667, 0.1764], ["C", 0.8333, 0.1667, 0.1764], ["Si", 1.0, 0.5, 0.2173], ["Si", 0.1667, 0.8333, 0.2173], ["Si", 0.0, 0.0, 0.2173], ["Si", 0.1667, 0.3333, 0.2173], ["Si", 0.3333, 0.6667, 0.2173], ["Si", 0.3333, 0.1667, 0.2173], ["Si", 0.5, 0.5, 0.2173], ["Si", 0.6667, 0.8333, 0.2173], ["Si", 0.5, 1.0, 0.2173], ["Si", 0.6667, 0.3333, 0.2173], ["Si", 0.8333, 0.6667, 0.2173], ["Si", 0.8333, 0.1667, 0.2173], ["C", 0.1667, 0.6667, 0.2309], ["C", 0.3333, 0.0, 0.2309], ["C", 0.1667, 0.1667, 0.2309], ["C", 0.3333, 0.5, 0.2309], ["C", 0.5, 0.8333, 0.2309], ["C", 0.5, 0.3333, 0.2309], ["C", 0.6667, 0.6667, 0.2309], ["C", 0.8333, 0.0, 0.2309], ["C", 0.6667, 0.1667, 0.2309], ["C", 0.8333, 0.5, 0.2309], ["C", 0.0, 0.8333, 0.2309], ["C", 0.0, 0.3333, 0.2309], ["H", 0.1667, 0.6667, 0.254], ["H", 0.3333, 0.0, 0.254], ["H", 0.1667, 0.1667, 0.254], ["H", 0.3333, 0.5, 0.254], ["H", 0.5, 0.8333, 0.254], ["H", 0.5, 0.3333, 0.254], ["H", 0.6667, 0.6667, 0.254], ["H", 0.8333, 0.0, 0.254], ["H", 0.6667, 0.1667, 0.254], ["H", 0.8333, 0.5, 0.254], ["H", 0.0, 0.8333, 0.254], ["H", 0.0, 0.3333, 0.254], ["Al", 0.9584, 0.1103, 0.8468], ["Al", 0.63, 0.9234, 0.9303], ["O", 0.1441, 0.6467, 0.774], ["O", 0.7878, 0.6586, 0.749], ["O", 0.5558, 0.7748, 0.9094], ["O", 0.8029, 0.8563, 0.667], ["O", 0.3112, 0.6598, 0.8751], ["O", 0.2548, 0.3613, 0.7246], ["O", 0.6876, 0.0585, 0.9053], ["O", 0.3261, 0.9065, 0.8666], ["Si", 0.6228, 0.334, 0.8608], ["Si", 0.6898, 0.0823, 0.8706], ["O", 0.6819, 0.4053, 0.8297], ["O", 0.8502, 0.7139, 0.9646], ["O", 0.8077, 0.3537, 0.7283], ["O", 0.0358, 0.5895, 0.6783], ["O", 0.9559, 0.4997, 0.8163], ["O", 0.3352, 0.6528, 0.967], ["O", 0.4793, 0.5035, 0.6264], ["Si", 0.8962, 0.5012, 0.8976], ["O", 0.4171, 0.3982, 0.6807], ["Al", 0.2795, 0.2661, 0.8571], ["O", 0.0081, 0.9051, 0.923], ["O", 0.527, 0.6287, 0.7208], ["O", 0.1906, 0.4915, 0.8139], ["O", 0.6022, 0.9122, 0.6853], ["Si", 0.8583, 0.7411, 0.6613], ["O", 0.6337, 0.1959, 0.676], ["O", 0.8414, 0.002, 0.8173], ["Si", 0.3584, 0.5338, 0.8092], ["Si", 0.8839, 0.7379, 0.9296], ["O", 0.8436, 0.6907, 0.6276], ["O", 0.0344, 0.5077, 0.6257], ["O", 0.9064, 0.3258, 0.6665], ["O", 0.8434, 0.1985, 0.9647], ["O", 0.7374, 0.6911, 0.9126], ["Al", 0.4795, 0.7502, 0.703], ["O", 0.3895, 0.0382, 0.9181], ["O", 0.4814, 0.5412, 0.8832], ["O", 0.0627, 0.1948, 0.7821], ["Si", 0.853, 0.3468, 0.9508], ["O", 0.1811, 0.3118, 0.6269], ["O", 0.3358, 0.162, 0.7186], ["O", 0.1799, 0.8334, 0.6239], ["O", 0.3361, 0.1867, 0.7763], ["Si", 0.3762, 0.1128, 0.7503], ["O", 0.6414, 0.8452, 0.6258], ["O", 0.4488, 0.2707, 0.865], ["Al", 0.2319, 0.7674, 0.7463], ["O", 0.137, 0.1511, 0.8328], ["O", 0.7022, 0.7649, 0.8598], ["O", 0.2122, 0.3671, 0.8725], ["Si", 0.7506, 0.2469, 0.6501], ["O", 0.3331, 0.6995, 0.6258], ["O", 0.4682, 0.5035, 0.9644], ["O", 0.0252, 0.8239, 0.6719], ["O", 0.1854, 0.3589, 0.9673], ["Si", 0.899, 0.0629, 0.7836], ["Al", 0.6615, 0.8231, 0.8278], ["Al", 0.3569, 0.5356, 0.7397], ["O", 0.4895, 0.0003, 0.9654], ["O", 0.6741, 0.8802, 0.9639], ["Al", 0.2242, 0.2268, 0.798], ["O", 0.7537, 0.4044, 0.777], ["O", 0.0239, 0.5672, 0.8751], ["O", 0.7492, 0.6028, 0.6799], ["Si", 0.1682, 0.1606, 0.6412], ["O", 0.3824, 0.5343, 0.7754], ["O", 0.6654, 0.7412, 0.7948], ["Si", 0.8121, 0.5014, 0.8073], ["O", 0.9913, 0.4846, 0.9666], ["O", 0.5043, 0.6696, 0.6691], ["O", 0.4676, 0.9813, 0.6263], ["O", 0.7926, 0.1219, 0.7714], ["O", 0.3448, 0.1506, 0.9655], ["O", 0.0371, 0.8265, 0.8713], ["Si", 0.0523, 0.9632, 0.8885], ["Al", 0.7386, 0.2396, 0.7598], ["O", 0.2815, 0.5012, 0.9205], ["Si", 0.3516, 0.0133, 0.9506], ["Al", 0.5861, 0.5349, 0.6977], ["Si", 0.2892, 0.2689, 0.7018], ["O", 0.5562, 0.168, 0.7438], ["O", 0.7852, 0.1456, 0.6277], ["Al", 0.3937, 0.7964, 0.8491], ["O", 0.3078, 0.157, 0.627], ["O", 0.3206, 0.9469, 0.7566], ["Al", 0.1398, 0.7469, 0.8638], ["O", 0.733, 0.4425, 0.8845], ["O", 0.9498, 0.0234, 0.8788], ["Si", 0.625, 0.698, 0.8899], ["O", 0.4538, 0.6936, 0.8254], ["O", 0.5935, 0.1673, 0.8677], ["O", 0.2874, 0.8297, 0.6728], ["O", 0.0224, 0.0274, 0.6268], ["Si", 0.3217, 0.505, 0.9527], ["O", 0.2207, 0.0985, 0.8845], ["O", 0.3372, 0.6947, 0.7285], ["Si", 0.7997, 0.7494, 0.7779], ["Si", 0.1247, 0.595, 0.8068], ["Si", 0.0541, 0.4742, 0.6594], ["Al", 0.3798, 0.0775, 0.8817], ["Si", 0.3214, 0.8394, 0.6386], ["O", 0.8983, 0.9214, 0.7691], ["Si", 0.1178, 0.7577, 0.6865], ["O", 0.6987, 0.3337, 0.6278], ["O", 0.8762, 0.362, 0.917], ["O", 0.8561, 0.6675, 0.8014], ["Si", 0.3185, 0.5217, 0.8863], ["O", 0.3565, 0.3855, 0.8206], ["O", 0.2066, 0.4863, 0.6673], ["Al", 0.6347, 0.264, 0.7094], ["O", 0.8461, 0.182, 0.8571], ["O", 0.1721, 0.173, 0.6759], ["O", 0.6108, 0.4121, 0.7193], ["O", 0.2063, 0.869, 0.9646], ["Al", 0.3659, 0.4979, 0.654], ["O", 0.5897, 0.9347, 0.8498], ["O", 0.118, 0.7697, 0.7203], ["O", 0.7052, 0.3421, 0.9641], ["Al", 0.768, 0.4928, 0.7418], ["O", 0.9325, 0.6218, 0.9224], ["O", 0.209, 0.7327, 0.8289], ["Si", 0.6461, 0.8345, 0.6602]]}, "structure_after_r2scan": {"lattice_angstrom": [[9.228, 5.328, 0.0], [-9.228, 5.328, 0.0], [0.0, 0.0, 46.354]], "sites_fractional": [["Si", 0.004, 0.498, 0.5912], ["Si", 0.1633, 0.831, 0.5888], ["Si", 0.9992, 0.9997, 0.5905], ["Si", 0.1653, 0.3266, 0.5908], ["Si", 0.3303, 0.6693, 0.5904], ["Si", 0.33, 0.1624, 0.5908], ["Si", 0.4949, 0.4973, 0.5921], ["Si", 0.6595, 0.8307, 0.5916], ["Si", 0.4933, 0.9961, 0.5906], ["Si", 0.6708, 0.3317, 0.5926], ["Si", 0.8328, 0.6677, 0.5925], ["Si", 0.8223, 0.1583, 0.5918], ["C", 0.164, 0.6646, 0.5762], ["C", 0.3305, 0.9989, 0.5765], ["C", 0.1656, 0.1642, 0.5762], ["C", 0.3284, 0.4989, 0.5783], ["C", 0.4975, 0.8326, 0.5767], ["C", 0.5008, 0.3315, 0.5795], ["C", 0.6639, 0.6647, 0.5789], ["C", 0.8296, 0.9961, 0.5786], ["C", 0.661, 0.1631, 0.5775], ["C", 0.8351, 0.5007, 0.5791], ["C", 0.997, 0.8325, 0.5776], ["C", 0.9955, 0.3257, 0.5788], ["Si", 0.1662, 0.666, 0.5363], ["Si", 0.3332, 0.0003, 0.5364], ["Si", 0.1665, 0.1662, 0.5364], ["Si", 0.3321, 0.5, 0.5372], ["Si", 0.4996, 0.8333, 0.5366], ["Si", 0.5006, 0.3328, 0.5378], ["Si", 0.6662, 0.6663, 0.5376], ["Si", 0.8326, 0.9993, 0.5373], ["Si", 0.6652, 0.1658, 0.537], ["Si", 0.8337, 0.5004, 0.5377], ["Si", 0.9993, 0.8331, 0.5369], ["Si", 0.999, 0.3314, 0.5374], ["C", 0.1667, 0.5, 0.5234], ["C", 0.3333, 0.8333, 0.5234], ["C", 0.1667, 1.0, 0.5234], ["C", 0.3333, 0.3333, 0.5234], ["C", 0.5, 0.6667, 0.5234], ["C", 0.5, 0.1667, 0.5234], ["C", 0.6667, 0.5, 0.5234], ["C", 0.8333, 0.8333, 0.5234], ["C", 0.6667, 1.0, 0.5234], ["C", 0.8333, 0.3333, 0.5234], ["C", 0.0, 0.6667, 0.5234], ["C", 0.0, 0.1667, 0.5234], ["Si", 0.1667, 0.5, 0.4826], ["Si", 0.3333, 0.8333, 0.4826], ["Si", 0.1667, 1.0, 0.4826], ["Si", 0.3333, 0.3333, 0.4826], ["Si", 0.5, 0.6667, 0.4826], ["Si", 0.5, 0.1667, 0.4826], ["Si", 0.6667, 0.5, 0.4826], ["Si", 0.8333, 0.8333, 0.4826], ["Si", 0.6667, 1.0, 0.4826], ["Si", 0.8333, 0.3333, 0.4826], ["Si", 0.0, 0.6667, 0.4826], ["Si", 0.0, 0.1667, 0.4826], ["C", 0.1667, 0.6667, 0.469], ["C", 0.3333, 0.0, 0.469], ["C", 0.1667, 0.1667, 0.469], ["C", 0.3333, 0.5, 0.469], ["C", 0.5, 0.8333, 0.469], ["C", 0.5, 0.3333, 0.469], ["C", 0.6667, 0.6667, 0.469], ["C", 0.8333, 0.0, 0.469], ["C", 0.6667, 0.1667, 0.469], ["C", 0.8333, 0.5, 0.469], ["C", 0.0, 0.8333, 0.469], ["C", 0.0, 0.3333, 0.469], ["Si", 0.1667, 0.6667, 0.4282], ["Si", 0.3333, 0.0, 0.4282], ["Si", 0.1667, 0.1667, 0.4282], ["Si", 0.3333, 0.5, 0.4282], ["Si", 0.5, 0.8333, 0.4282], ["Si", 0.5, 0.3333, 0.4282], ["Si", 0.6667, 0.6667, 0.4282], ["Si", 0.8333, 0.0, 0.4282], ["Si", 0.6667, 0.1667, 0.4282], ["Si", 0.8333, 0.5, 0.4282], ["Si", 0.0, 0.8333, 0.4282], ["Si", 0.0, 0.3333, 0.4282], ["C", 1.0, 0.5, 0.4148], ["C", 0.1667, 0.8333, 0.4148], ["C", 0.0, 0.0, 0.4148], ["C", 0.1667, 0.3333, 0.4148], ["C", 0.3333, 0.6667, 0.4148], ["C", 0.3333, 0.1667, 0.4148], ["C", 0.5, 0.5, 0.4148], ["C", 0.6667, 0.8333, 0.4148], ["C", 0.5, 1.0, 0.4148], ["C", 0.6667, 0.3333, 0.4148], ["C", 0.8333, 0.6667, 0.4148], ["C", 0.8333, 0.1667, 0.4148], ["Si", 1.0, 0.5, 0.3739], ["Si", 0.1667, 0.8333, 0.3739], ["Si", 0.0, 0.0, 0.3739], ["Si", 0.1667, 0.3333, 0.3739], ["Si", 0.3333, 0.6667, 0.3739], ["Si", 0.3333, 0.1667, 0.3739], ["Si", 0.5, 0.5, 0.3739], ["Si", 0.6667, 0.8333, 0.3739], ["Si", 0.5, 1.0, 0.3739], ["Si", 0.6667, 0.3333, 0.3739], ["Si", 0.8333, 0.6667, 0.3739], ["Si", 0.8333, 0.1667, 0.3739], ["C", 0.1667, 0.6667, 0.3603], ["C", 0.3333, 0.0, 0.3603], ["C", 0.1667, 0.1667, 0.3603], ["C", 0.3333, 0.5, 0.3603], ["C", 0.5, 0.8333, 0.3603], ["C", 0.5, 0.3333, 0.3603], ["C", 0.6667, 0.6667, 0.3603], ["C", 0.8333, 0.0, 0.3603], ["C", 0.6667, 0.1667, 0.3603], ["C", 0.8333, 0.5, 0.3603], ["C", 0.0, 0.8333, 0.3603], ["C", 0.0, 0.3333, 0.3603], ["H", 0.1667, 0.6667, 0.3372], ["H", 0.3333, 0.0, 0.3372], ["H", 0.1667, 0.1667, 0.3372], ["H", 0.3333, 0.5, 0.3372], ["H", 0.5, 0.8333, 0.3372], ["H", 0.5, 0.3333, 0.3372], ["H", 0.6667, 0.6667, 0.3372], ["H", 0.8333, 0.0, 0.3372], ["H", 0.6667, 0.1667, 0.3372], ["H", 0.8333, 0.5, 0.3372], ["H", 0.0, 0.8333, 0.3372], ["H", 0.0, 0.3333, 0.3372], ["Si", 0.0013, 0.4997, 0.0006], ["Si", 0.176, 0.8389, 0.9992], ["Si", 0.0026, 0.0015, 0.0064], ["Si", 0.1685, 0.3375, 0.002], ["Si", 0.3346, 0.6655, 0.0007], ["Si", 0.3384, 0.1655, 0.9997], ["Si", 0.4974, 0.5009, 0.999], ["Si", 0.6661, 0.8372, 0.997], ["Si", 0.5016, 0.0013, 0.0009], ["Si", 0.6734, 0.3351, 0.9988], ["Si", 0.8348, 0.6699, 0.998], ["Si", 0.8367, 0.1713, 0.0004], ["C", 0.168, 0.6687, 0.0127], ["C", 0.3363, 0.0019, 0.0151], ["C", 0.1705, 0.1683, 0.0131], ["C", 0.3354, 0.5012, 0.0155], ["C", 0.5018, 0.8343, 0.0131], ["C", 0.504, 0.3357, 0.0117], ["C", 0.6675, 0.6697, 0.0112], ["C", 0.8346, 0.0014, 0.0125], ["C", 0.6688, 0.1674, 0.0139], ["C", 0.8354, 0.5046, 0.0131], ["C", 0.004, 0.8345, 0.0125], ["C", 0.0016, 0.334, 0.015], ["Si", 0.167, 0.6671, 0.0539], ["Si", 0.3341, 0.0001, 0.0547], ["Si", 0.1677, 0.1671, 0.0549], ["Si", 0.3339, 0.5007, 0.055], ["Si", 0.5002, 0.8328, 0.0539], ["Si", 0.5014, 0.3338, 0.0534], ["Si", 0.6659, 0.6667, 0.0531], ["Si", 0.8327, 1.0, 0.0546], ["Si", 0.6669, 0.1672, 0.0542], ["Si", 0.833, 0.5007, 0.0538], ["Si", 0.0008, 0.8328, 0.0545], ["Si", 0.0001, 0.3338, 0.0548], ["C", 0.1667, 0.5, 0.0678], ["C", 0.3333, 0.8333, 0.0678], ["C", 0.1667, 1.0, 0.0678], ["C", 0.3333, 0.3333, 0.0678], ["C", 0.5, 0.6667, 0.0678], ["C", 0.5, 0.1667, 0.0678], ["C", 0.6667, 0.5, 0.0678], ["C", 0.8333, 0.8333, 0.0678], ["C", 0.6667, 1.0, 0.0678], ["C", 0.8333, 0.3333, 0.0678], ["C", 0.0, 0.6667, 0.0678], ["C", 0.0, 0.1667, 0.0678], ["Si", 0.1667, 0.5, 0.1086], ["Si", 0.3333, 0.8333, 0.1086], ["Si", 0.1667, 1.0, 0.1086], ["Si", 0.3333, 0.3333, 0.1086], ["Si", 0.5, 0.6667, 0.1086], ["Si", 0.5, 0.1667, 0.1086], ["Si", 0.6667, 0.5, 0.1086], ["Si", 0.8333, 0.8333, 0.1086], ["Si", 0.6667, 1.0, 0.1086], ["Si", 0.8333, 0.3333, 0.1086], ["Si", 0.0, 0.6667, 0.1086], ["Si", 0.0, 0.1667, 0.1086], ["C", 0.1667, 0.6667, 0.1222], ["C", 0.3333, 0.0, 0.1222], ["C", 0.1667, 0.1667, 0.1222], ["C", 0.3333, 0.5, 0.1222], ["C", 0.5, 0.8333, 0.1222], ["C", 0.5, 0.3333, 0.1222], ["C", 0.6667, 0.6667, 0.1222], ["C", 0.8333, 0.0, 0.1222], ["C", 0.6667, 0.1667, 0.1222], ["C", 0.8333, 0.5, 0.1222], ["C", 0.0, 0.8333, 0.1222], ["C", 0.0, 0.3333, 0.1222], ["Si", 0.1667, 0.6667, 0.163], ["Si", 0.3333, 0.0, 0.163], ["Si", 0.1667, 0.1667, 0.163], ["Si", 0.3333, 0.5, 0.163], ["Si", 0.5, 0.8333, 0.163], ["Si", 0.5, 0.3333, 0.163], ["Si", 0.6667, 0.6667, 0.163], ["Si", 0.8333, 0.0, 0.163], ["Si", 0.6667, 0.1667, 0.163], ["Si", 0.8333, 0.5, 0.163], ["Si", 0.0, 0.8333, 0.163], ["Si", 0.0, 0.3333, 0.163], ["C", 1.0, 0.5, 0.1764], ["C", 0.1667, 0.8333, 0.1764], ["C", 0.0, 0.0, 0.1764], ["C", 0.1667, 0.3333, 0.1764], ["C", 0.3333, 0.6667, 0.1764], ["C", 0.3333, 0.1667, 0.1764], ["C", 0.5, 0.5, 0.1764], ["C", 0.6667, 0.8333, 0.1764], ["C", 0.5, 1.0, 0.1764], ["C", 0.6667, 0.3333, 0.1764], ["C", 0.8333, 0.6667, 0.1764], ["C", 0.8333, 0.1667, 0.1764], ["Si", 1.0, 0.5, 0.2173], ["Si", 0.1667, 0.8333, 0.2173], ["Si", 0.0, 0.0, 0.2173], ["Si", 0.1667, 0.3333, 0.2173], ["Si", 0.3333, 0.6667, 0.2173], ["Si", 0.3333, 0.1667, 0.2173], ["Si", 0.5, 0.5, 0.2173], ["Si", 0.6667, 0.8333, 0.2173], ["Si", 0.5, 1.0, 0.2173], ["Si", 0.6667, 0.3333, 0.2173], ["Si", 0.8333, 0.6667, 0.2173], ["Si", 0.8333, 0.1667, 0.2173], ["C", 0.1667, 0.6667, 0.2309], ["C", 0.3333, 0.0, 0.2309], ["C", 0.1667, 0.1667, 0.2309], ["C", 0.3333, 0.5, 0.2309], ["C", 0.5, 0.8333, 0.2309], ["C", 0.5, 0.3333, 0.2309], ["C", 0.6667, 0.6667, 0.2309], ["C", 0.8333, 0.0, 0.2309], ["C", 0.6667, 0.1667, 0.2309], ["C", 0.8333, 0.5, 0.2309], ["C", 0.0, 0.8333, 0.2309], ["C", 0.0, 0.3333, 0.2309], ["H", 0.1667, 0.6667, 0.254], ["H", 0.3333, 0.0, 0.254], ["H", 0.1667, 0.1667, 0.254], ["H", 0.3333, 0.5, 0.254], ["H", 0.5, 0.8333, 0.254], ["H", 0.5, 0.3333, 0.254], ["H", 0.6667, 0.6667, 0.254], ["H", 0.8333, 0.0, 0.254], ["H", 0.6667, 0.1667, 0.254], ["H", 0.8333, 0.5, 0.254], ["H", 0.0, 0.8333, 0.254], ["H", 0.0, 0.3333, 0.254], ["Al", 0.9439, 0.0692, 0.8442], ["Al", 0.6368, 0.892, 0.9273], ["O", 0.133, 0.6119, 0.7733], ["O", 0.7781, 0.6193, 0.7472], ["O", 0.5513, 0.7408, 0.9074], ["O", 0.7954, 0.8401, 0.6672], ["O", 0.3033, 0.6172, 0.8729], ["O", 0.2449, 0.3328, 0.7235], ["O", 0.6835, 0.0255, 0.9028], ["O", 0.316, 0.8659, 0.8671], ["Si", 0.6107, 0.2948, 0.8592], ["Si", 0.68, 0.0453, 0.868], ["O", 0.6681, 0.3651, 0.8279], ["O", 0.8475, 0.6931, 0.9636], ["O", 0.7968, 0.3145, 0.727], ["O", 0.0322, 0.5783, 0.6772], ["O", 0.9448, 0.4641, 0.8156], ["O", 0.3311, 0.6427, 0.9659], ["O", 0.4754, 0.4933, 0.6262], ["Si", 0.8852, 0.4661, 0.8964], ["O", 0.411, 0.3751, 0.68], ["Al", 0.2658, 0.226, 0.8556], ["O", 0.9985, 0.8702, 0.9202], ["O", 0.5185, 0.5983, 0.7206], ["O", 0.1774, 0.4533, 0.8128], ["O", 0.5936, 0.8909, 0.6865], ["Si", 0.8517, 0.7262, 0.6614], ["O", 0.6268, 0.1713, 0.6738], ["O", 0.8269, 0.959, 0.8152], ["Si", 0.3453, 0.4954, 0.8082], ["Si", 0.8757, 0.7056, 0.9284], ["O", 0.8424, 0.6835, 0.6273], ["O", 0.0345, 0.4979, 0.6253], ["O", 0.9029, 0.3145, 0.6658], ["O", 0.8402, 0.1875, 0.9653], ["O", 0.7286, 0.6549, 0.9114], ["Al", 0.476, 0.7255, 0.7039], ["O", 0.3819, 0.0239, 0.9175], ["O", 0.4723, 0.4994, 0.8833], ["O", 0.0474, 0.1545, 0.7801], ["Si", 0.848, 0.333, 0.9509], ["O", 0.1794, 0.3027, 0.6267], ["O", 0.3282, 0.1333, 0.7172], ["O", 0.1773, 0.83, 0.6238], ["O", 0.3247, 0.1552, 0.7749], ["Si", 0.366, 0.0812, 0.7491], ["O", 0.6369, 0.8357, 0.6262], ["O", 0.4367, 0.2311, 0.8633], ["Al", 0.222, 0.7364, 0.746], ["O", 0.1225, 0.1151, 0.8309], ["O", 0.687, 0.7182, 0.8575], ["O", 0.2027, 0.325, 0.8733], ["Si", 0.7482, 0.2354, 0.649], ["O", 0.3296, 0.6963, 0.6258], ["O", 0.467, 0.4965, 0.9642], ["O", 0.0176, 0.8096, 0.6727], ["O", 0.1833, 0.3501, 0.9674], ["Si", 0.8845, 0.0211, 0.7815], ["Al", 0.6487, 0.7809, 0.8257], ["Al", 0.3463, 0.5052, 0.7389], ["O", 0.4862, 0.0007, 0.9658], ["O", 0.6728, 0.8659, 0.9627], ["Al", 0.2102, 0.1921, 0.7962], ["O", 0.7452, 0.3654, 0.7757], ["O", 0.0154, 0.5294, 0.8745], ["O", 0.7409, 0.5832, 0.6786], ["Si", 0.1638, 0.1488, 0.6403], ["O", 0.3668, 0.4907, 0.7744], ["O", 0.6514, 0.7001, 0.7925], ["Si", 0.8003, 0.4625, 0.806], ["O", 0.9869, 0.4733, 0.966], ["O", 0.4975, 0.6518, 0.669], ["O", 0.4639, 0.9767, 0.6261], ["O", 0.7758, 0.077, 0.7692], ["O", 0.3389, 0.1443, 0.9649], ["O", 0.0226, 0.7846, 0.8686], ["Si", 0.0378, 0.922, 0.8856], ["Al", 0.7273, 0.2, 0.7582], ["O", 0.2772, 0.4789, 0.9201], ["Si", 0.3486, 0.0073, 0.9504], ["Al", 0.5812, 0.5072, 0.6975], ["Si", 0.2825, 0.243, 0.7009], ["O", 0.545, 0.1343, 0.7423], ["O", 0.7849, 0.1378, 0.6265], ["Al", 0.384, 0.7578, 0.848], ["O", 0.3044, 0.1485, 0.6262], ["O", 0.3121, 0.9161, 0.7562], ["Al", 0.1299, 0.7086, 0.863], ["O", 0.7231, 0.4049, 0.8826], ["O", 0.9325, 0.9791, 0.8759], ["Si", 0.6155, 0.6578, 0.8882], ["O", 0.4422, 0.6573, 0.8233], ["O", 0.5825, 0.1286, 0.8654], ["O", 0.2814, 0.8238, 0.6729], ["O", 0.0175, 0.0185, 0.626], ["Si", 0.3188, 0.4937, 0.9523], ["O", 0.2055, 0.0559, 0.8811], ["O", 0.3295, 0.6662, 0.7284], ["Si", 0.7873, 0.709, 0.7761], ["Si", 0.1136, 0.5588, 0.806], ["Si", 0.0516, 0.4625, 0.659], ["Al", 0.3677, 0.0404, 0.8804], ["Si", 0.3179, 0.8354, 0.6388], ["O", 0.8848, 0.8806, 0.7669], ["Si", 0.1124, 0.7447, 0.6866], ["O", 0.6988, 0.3265, 0.6274], ["O", 0.8648, 0.331, 0.917], ["O", 0.8426, 0.6277, 0.7999], ["Si", 0.31, 0.4822, 0.8859], ["O", 0.3427, 0.3476, 0.82], ["O", 0.2031, 0.4732, 0.667], ["Al", 0.6246, 0.2292, 0.7079], ["O", 0.8347, 0.1447, 0.8538], ["O", 0.1654, 0.152, 0.675], ["O", 0.6054, 0.3801, 0.7174], ["O", 0.203, 0.8631, 0.9643], ["Al", 0.3607, 0.4793, 0.6541], ["O", 0.5796, 0.8956, 0.8481], ["O", 0.1104, 0.7459, 0.7205], ["O", 0.7029, 0.334, 0.964], ["Al", 0.7592, 0.4537, 0.7407], ["O", 0.9212, 0.5876, 0.9212], ["O", 0.1997, 0.6968, 0.8281], ["Si", 0.6381, 0.8172, 0.6606]]}, "definitions": "The barrier for holes is the channel's valence edge less the insulator's, and that for electrons is the insulator's conduction edge less the channel's. By our own rule, the glass's valence edge passes over one filled level for every 20 anions, which in oxides usually puts it 0.2 to 0.7 eV under the highest, and with nitrogen can put it further. Its conduction edge passes over up to as many empty levels that are spread over fewer than ten atoms.", "run_times": ["r²SCAN and HSE06 on the channel's crystal (8 atoms): 8 s on 16 vCPUs (Intel Xeon).", "melt, quench and vibrations of the glass with PET-MAD, 6 runs (112 atoms): 2,626 to 3,510 s each on 4 vCPUs (AMD EPYC).", "r²SCAN relaxation of the glass in the DFT code, 6 runs (112 atoms): 91 to 248 s each on 16 vCPUs (AMD EPYC, Intel Xeon).", "levels of the glass in the DFT code, once with HSE06 and twice with dielectric-dependent PBE0, 6 runs (112 atoms): 170 to 353 s each on 16 vCPUs (AMD EPYC, Intel Xeon).", "melt and quench of the insulator on the channel with PET-MAD, 10 runs (292 atoms): 767 to 2,076 s each on 16 vCPUs (AMD EPYC, Intel Xeon).", "r²SCAN relaxation of the stack in the DFT code, 10 runs (388 atoms): 152 to 309 s each on 16 vCPUs (AMD EPYC)."]}